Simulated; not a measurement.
{"formula": "Ta4W3Rh", "space_group": "Pmmm", "property": "electric field gradients and quadrupole couplings", "method": {"name": "r²SCAN", "program": "dft", "known_error": "In our tests on 74 crystals, 83 quadrupole couplings of various elements lay typically 10% from the measured ones, and within 25% four times in five, though small ones can be far off."}, "notes": ["The gradients are for atoms at rest. Vzz is the tensor's principal value of largest size. A coupling is the size of eQVzz/h, for the isotope's tabulated quadrupole moment Q (Stone, IAEA, INDC(NDS)-0833, 2021). A site's number counts its element's sites in the structure's order.", "Spin–orbit coupling is left out, which can move the gradients at and beside Ta and W. In our tests it moved some heavy elements' by next to nothing, and Bi's in Bi₂Se₃ by over half.", "We haven't compared a gradient at W1 and W2 with measurement, so the known error doesn't cover it."], "caution": "Some of these results are doubtful; see the notes after them.", "values": {"sites": {"Ta1": {"Vzz_1e21_V_per_m2": 4.02, "asymmetry": 0.96, "Vzz_axis": "along a", "isotope": "181Ta", "quadrupole_coupling_size_MHz": 308, "highest_NQR_line_MHz": 59.5}, "Ta2": {"Vzz_1e21_V_per_m2": 14.4, "asymmetry": 0.59, "Vzz_axis": "along b", "isotope": "181Ta", "quadrupole_coupling_size_MHz": 1102, "highest_NQR_line_MHz": 228}, "Ta3": {"Vzz_1e21_V_per_m2": 5.72, "asymmetry": 0.85, "Vzz_axis": "along c", "isotope": "181Ta", "quadrupole_coupling_size_MHz": 439, "highest_NQR_line_MHz": 86.7}, "W1": {"Vzz_1e21_V_per_m2": 2.88, "asymmetry": 0.25}, "W2": {"Vzz_1e21_V_per_m2": -11.9, "asymmetry": 0.3}, "Rh": {"Vzz_1e21_V_per_m2": 7.59, "asymmetry": 0.27}}}, "structure": {"cell": {"a": 3.229, "b": 4.547, "c": 9.032}, "sites": [["Ta", "1a", 0, 0, 0], ["Ta", "1c", 0, 0, 0.5], ["Ta", "2r", 0, 0.5, 0.25], ["W", "1f", 0.5, 0.5, 0], ["W", "2s", 0.5, 0, 0.2546], ["Rh", "1h", 0.5, 0.5, 0.5]], "relaxed_in": "r²SCAN", "starting_structure": "a calculated one from the Alexandria database"}, "ground_state": {"method": "r²SCAN", "program": "dft", "energy_above_hull_meV_per_atom": 20, "magnetic_order": "none"}, "notes_on_the_results": {"notes": ["By Löwdin's projections, Ta1's d orbitals hold 4.07 electrons, and dxy + dx²−y² − (dxz + dyz)/2 − dz² is −0.01, with z along the axis of Vzz; Ta2's d orbitals hold 3.96 electrons, and dxy + dx²−y² − (dxz + dyz)/2 − dz² is +0.27, with z along the axis of Vzz; Ta3's d orbitals hold 4.00 electrons, and dxy + dx²−y² − (dxz + dyz)/2 − dz² is +0.11, with z along the axis of Vzz. These counts move charge from anions to cations, so they compare only between sites with like neighbours, and to about 0.03 electron. A positive imbalance makes Vzz more positive, but uneven p orbitals, which aren't counted, often outweigh it.", "At W1, W2 and Rh, a coarser mesh of k-points may change the gradient by up to a quarter, or by 0.04 × 10²¹ V/m² where it is small.", "Where the asymmetry is near 1, Vzz's sign and axis say little."]}, "run_times": {"this_property": ["r²SCAN single point with electric field gradients, 2 runs (8 atoms): 12 s (1,400 k-points) and 20 s (2,964 k-points) on 16 vCPUs (AMD EPYC).", "r²SCAN single point (8 atoms, 640 k-points): 28 s on 4 vCPUs (AMD EPYC).", "Together these used 10 vCPU-minutes."]}}